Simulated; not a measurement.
{"formula": "YRh4In", "space_group": "F-43m", "property": "plasma frequency and Fermi velocity", "method": {"name": "r²SCAN", "program": "The DFT code and BoltzTraP2 26.3.1", "known_error": "In our tests on 28 metals, its plasma frequencies missed the measured ones by 13% in the median and were mostly too high, most of all in the magnets Fe and FeSn, at 1.7 and 2.6 times the measured."}, "notes": ["BoltzTraP2 interpolated the bands from 195 irreducible k-points. The sums over the Fermi surface are at 300 K, without spin–orbit coupling. The plasma frequency is Drude's, unscreened. All electrons are taken to have one mean free path λ, which isn't calculated. Correlations that make electrons heavier are left out."], "values": {"plasma_frequency_eV": 3.63, "rms_fermi_velocity_1e5_m_per_s": 2.81, "resistivity_times_mean_free_path_1e-16_ohm_m2": 12.0}, "structure": {"cell": {"a": 7.41}, "sites": [["Y", "4a", 0, 0, 0], ["Rh", "16e", 0.6242, 0.6242, 0.6242], ["In", "4c", 0.25, 0.25, 0.25]], "relaxed_in": "r²SCAN", "starting_structure": "a calculated one from the Alexandria database"}, "ground_state": {"method": "r²SCAN", "program": "dft", "energy_above_hull_meV_per_atom": 51, "magnetic_order": "none"}, "notes_on_the_results": {"notes": ["On their own k-mesh, these sums have 1.08 states per eV and atom at the Fermi level."]}, "run_times": {"this_property": ["r²SCAN single point with band energies, 5 runs (6 atoms, 432 k-points): from 7 s (bands at 35 k-points) to 29 s (bands at 320 k-points) on 4 vCPUs (AMD EPYC), summing to 93 s.", "BoltzTraP2, band interpolation and Boltzmann transport, 3 runs (6 atoms, 5 bands): from 7 s (195 irreducible k-points) to 8 s (73 irreducible k-points) on 4 vCPUs (AMD EPYC), summing to 23 s.", "Together these used 7.7 vCPU-minutes."]}}